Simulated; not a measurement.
{"formula": "Al2GeS", "space_group": "I-42d", "property": "Seebeck coefficient against doping and temperature", "of": {"carriers": "holes"}, "method": {"name": "Boltzmann equation at a constant relaxation time, on HSE06's bands with spin–orbit coupling, as our own script fitted them to its levels and r²SCAN's", "program": "The DFT code and BoltzTraP2 26.3.1", "known_error": "In our only tests with gaps over 1 eV in r²SCAN, on three oxides and TiCoSb, whose gaps reach 2.2 eV, it fell short of all 14 measured coefficients, typically by a third."}, "notes": ["BoltzTraP2 interpolated the bands from 321 k-points that symmetry leaves distinct, and misses further points near the edges by about 1 meV.", "Each mass is that of one parabolic band with as many holes and the same conductivity or Seebeck coefficient.", "The values without an axis are for grains of all orientations side by side.", "While one sign of carrier conducts, the coefficient depends on how the relaxation time changes with energy, and not on its length. The second set of values has scattering in proportion to the density of states, which in doped crystals missed measurements by more, nearly always falling short, and sometimes had the wrong sign.", "Doping only moves the Fermi level in the static crystal's bands, which is crude at 10²¹ per cm³. Phonon drag and polarons are left out, and whether the crystal can be so doped or so heated isn't calculated.", "The remaining notes are on the crystal's structure and ground state.", "The gap in r²SCAN is typically 20 to 30% too narrow, by our tests."], "caution": "Some of these results are doubtful; see the notes after them.", "values": {"net_doping_per_cm3": [1e+18, 1e+19, 1e+20, 1e+21], "seebeck_coefficient_microvolt_per_K": {"300 K": [598, 402, 224, 114], "600 K": [749, 551, 357, 185], "900 K": [810, 612, 415, 226]}, "seebeck_coefficient_with_scattering_by_density_of_states_microvolt_per_K": {"300 K": [497, 301, 123, -6], "600 K": [632, 434, 241, 87], "900 K": [719, 521, 326, 156]}, "seebeck_coefficient_by_axis_microvolt_per_K": {"a": {"300 K": [596, 399, 220, 110], "600 K": [744, 546, 352, 181], "900 K": [808, 610, 412, 224]}, "c": {"300 K": [603, 407, 230, 120], "600 K": [758, 560, 366, 192], "900 K": [815, 616, 419, 228]}}, "conductivity_over_relaxation_time_1e18_per_ohm_m_s": {"300 K": [0.042, 0.41, 3.9, 25], "600 K": [0.025, 0.25, 2.5, 21], "900 K": [0.02, 0.2, 2.0, 18]}, "conductivity_over_relaxation_time_by_axis_1e18_per_ohm_m_s": {"a": {"300 K": [0.04, 0.4, 3.7, 23], "600 K": [0.023, 0.23, 2.3, 19], "900 K": [0.018, 0.18, 1.8, 16]}, "c": {"300 K": [0.045, 0.45, 4.2, 29], "600 K": [0.029, 0.29, 2.8, 24], "900 K": [0.024, 0.24, 2.3, 22]}}, "undoped_seebeck_coefficient_microvolt_per_K": {"900 K": -538}, "undoped_seebeck_coefficient_with_scattering_by_density_of_states_microvolt_per_K": {"900 K": -957}, "undoped_seebeck_coefficient_by_axis_microvolt_per_K": {"a": {"900 K": -568}, "c": {"900 K": -487}}, "undoped_conductivity_over_relaxation_time_1e18_per_ohm_m_s": {"900 K": 0.00024}, "undoped_conductivity_over_relaxation_time_by_axis_1e18_per_ohm_m_s": {"a": {"900 K": 0.00023}, "c": {"900 K": 0.00026}}, "undoped_carriers_of_each_sign_per_cm3": {"900 K": 2800000000000000.0}, "fermi_level_below_the_valence_band_top_eV": {"300 K": [-0.11, -0.04, 0.02, 0.11], "600 K": [-0.3, -0.18, -0.06, 0.07], "900 K": [-0.53, -0.35, -0.17, 0.02]}, "conductivity_mass_in_electron_masses": {"300 K": [0.68, 0.68, 0.73, 1.1], "600 K": [1.1, 1.1, 1.1, 1.4], "900 K": [1.4, 1.4, 1.4, 1.6]}, "seebeck_mass_in_electron_masses": {"300 K": [2.3, 2.3, 2.5, 4.2], "600 K": [3.6, 3.6, 3.7, 4.2], "900 K": [3.9, 3.9, 3.9, 4.0]}, "highest_power_factor_over_relaxation_time_1e10_W_per_m_K2_s": {"300 K": 33, "600 K": 71, "900 K": 92}, "doping_at_that_power_factor_per_cm3": {"300 K": 1e+21, "600 K": 1e+21, "900 K": 1e+21}, "seebeck_coefficient_at_that_power_factor_microvolt_per_K": {"300 K": 114, "600 K": 185, "900 K": 226}, "gap_of_these_bands_eV": 1.76}, "structure": {"cell": {"a": 5.563, "c": 11.317}, "sites": [["Al", "8d", 0.2485, 0.25, 0.125], ["Ge", "4a", 0, 0, 0], ["S", "4b", 0, 0, 0.5]], "relaxed_in": "r²SCAN", "starting_structure": "a calculated one from the Alexandria database"}, "ground_state": {"method": "r²SCAN", "program": "dft", "energy_above_hull_meV_per_atom": 41, "magnetic_order": "none"}, "notes_on_the_results": {"notes": ["The bands are r²SCAN's, corrected by a fit to HSE06's own levels at 42 k-points. Near the edges the fit misses a point that is left out of it by about 5 meV, on average.", "The bands have a gap of 1.76 eV, against a gap of 1.48 eV in r²SCAN with spin–orbit coupling.", "Within 0.3 eV of their top, the valence bands have maxima at a point near k = (0.36, 0.36, 0) (4 valleys), at the zone-boundary point k = (0.5, 0.5, 0) (2 valleys, 0.09 eV lower), at a point near k = (0.31, 0, 0.44) (8 valleys, in one spin–orbit branch, 0.10 eV lower), at a point near k = (0.35, 0, 0.49) (8 valleys, in one spin–orbit branch, 0.12 eV lower) and further off at other points. Here k is in the reciprocal axes of the conventional cell. Valleys with a barrier of under 15 meV between them count as one. Where the coupling parts the spins, a valley that is named for a point may lie beside it.", "The undoped values hang on the gap, and the coefficient above all on the assumption that electrons and holes have the same relaxation time. At 900 K they hold only for a perfect crystal, since a real one's defects can outnumber so few carriers. At 900 K the coefficient can be tens of μV/K off, since the sums count no state over 18 kT from the Fermi level. At 300 and 600 K the gap is too wide for the sums to give them.", "The highest power factor is sought among the dopings of 10¹⁷ to 10²¹ per cm³ that give the coefficient the carriers' own sign, and leave the Fermi level within 0.5 eV of the gap. At 300, 600 and 900 K it is still rising at one of those limits."]}, "run_times": {"this_property": ["r²SCAN+SOC single point with band energies, 3 runs (8 atoms, 75 k-points): from 8 s (bands at 30 k-points) to 19 s (bands at 151 k-points) on 16 vCPUs (AMD EPYC), summing to 43 s.", "r²SCAN+SOC single point with band energies, 3 runs (8 atoms, 75 k-points): from 12 s (bands at 12 k-points) to 35 s (bands at 9 k-points) on 4 vCPUs, summing to 70 s.", "Gaussian-process model of a hybrid's correction to the bands, 3 runs: 1 to 2 s each on 4 vCPUs, summing to 5 s.", "HSE06+SOC single point with band energies, 2 runs (8 atoms, 75 k-points, light settings): 80 s (bands at 18 k-points) and 1.7 min (bands at 12 k-points) on 16 vCPUs.", "BoltzTraP2, band interpolation and Boltzmann transport (8 atoms, 16 bands, 321 irreducible k-points): 14 s on 4 vCPUs (Intel Xeon).", "BoltzTraP2, band interpolation and search for valleys (8 atoms, 16 bands, 321 irreducible k-points): 13 s on 4 vCPUs (Intel Xeon).", "Together these used 67 vCPU-minutes."]}}